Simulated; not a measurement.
{"formula": "LaCoRhSn2", "space_group": "P4/nmm", "property": "relaxed structure and formation energy", "method": {"name": "r²SCAN", "program": "dft", "known_error": "On magnetic metals in our tests, it missed measured formation enthalpies by 0.08 eV per atom and volumes by 2% on average. Its competing phases and elements may have used any of our builds. Put on one zero, their energies agreed within 0.13 meV per atom in nine of ten, but about one magnetic run in fifty ended in another state."}, "notes": ["A learned potential took the relaxation's first steps, and DFT finished it. No distortion of lower symmetry was looked for, except any that an order of spins or orbitals brings, so the crystal may be unstable against one.", "The values with spin–orbit coupling rest on a further run, with no atom moved and the spins started along c. All the others leave it out.", "The hull is built from a list of measured and predicted phases of these elements, in the same method. Most of those were relaxed by a learned potential and then loosely by DFT, which in a few left the potential's cell as it was.", "In our tests the cohesive energies of 22 transition metals missed by 0.4 eV per atom on average, and a compound carries its elements' errors in proportion.", "The states at the Fermi level are averaged over about 0.1 eV.", "A label such as Sn1 counts that element's sites, in the structure's order.", "Our list of phases has no other structure of this formula, so none was compared.", "r²SCAN puts the magnetic metals Cr, Fe and Co too low in energy beside many of their compounds, so one that has been made can seem unstable, most of all where that element is among its competing phases. In our tests, the formation energies of CoSb, Co₂P, Zr₂Co, HfCo₂, FeGe, FeSi and Cr₃Si lay about 0.1 to 0.2 eV per atom above measured ones, but those of Pt's alloys with Cr or Fe (CrPt₃, FePt, FePt₃ and Fe₃Pt) lay about as far below. r²SCAN puts grey tin, the reference for Sn, about 0.1 eV per atom too far below white tin, the metal (against the real difference in Mehl et al., arXiv:2010.07168). So a metal's formation energy can be about 0.1 eV too high for each Sn atom, as our fit to measured intermetallics also finds, with a wide scatter. That changes its energy above the hull only where elemental Sn is a competing phase.", "r²SCAN can give a metal moments that are too large, or that the real one lacks, and can choose the wrong order."], "caution": "Some of these results are doubtful; see the notes after them.", "values": {"formation_energy_eV_per_atom": -0.551, "energy_above_hull_meV_per_atom": 124, "cohesive_energy_eV_per_atom": 4.68, "band_gap_eV": 0.0, "states_at_fermi_level_per_eV_per_atom": 0.52, "unenhanced_sommerfeld_coefficient_mJ_per_K2_per_mol_of_atoms": 1.22, "density_g_per_cm3": 8.48, "volume_Å3_per_atom": 21.08, "magnetic_order": "antiferromagnetic", "kind_of_order_is_decided_in_this_method": true, "net_moment_μB_per_formula_unit": 0.0, "formation_energy_with_spin_orbit_eV_per_atom": -0.551, "band_gap_with_spin_orbit_eV": 0.0, "states_at_fermi_level_with_spin_orbit_per_eV_per_atom": 0.52, "dimensions_of_bonding": 3, "is_polar": false, "nearest_neighbours_Å": {"Co–Sn": 2.52, "Rh–Sn": 2.63, "La–Co": 3.38}, "neighbours": {"La": "4 Co at 3.38 Å, 8 Sn (4 at 3.41 and 4 at 3.43 Å) and 4 Rh at 3.49 Å [1 more Sn at 4.09 Å]", "Co": "5 Sn (1 at 2.52 and 4 at 2.62 Å) and 4 La at 3.38 Å", "Rh": "4 Sn at 2.63 Å, 4 Rh at 3.15 Å and 4 La at 3.49 Å", "Sn1": "4 Co at 2.62 Å, 4 Sn at 3.15 Å and 4 La at 3.43 Å [distorted cuboctahedron]", "Sn2": "1 Co at 2.52 Å, 4 Rh at 2.63 Å and 4 La at 3.41 Å [1 more La at 4.09 Å]"}, "lowest_mixture_of_other_formulas": [{"formula": "LaRhSn2", "space_group": "Cmcm", "share_of_atoms": 0.8, "formation_energy_eV_per_atom": -0.844, "structure_is_from": "the Materials Project"}, {"formula": "Co", "share_of_atoms": 0.2}], "energy_above_that_mixture_meV_per_atom": 124}, "structure": {"origin_choice": 2, "cell": {"a": 4.46, "c": 10.595}, "sites": [["La", "2c", 0.25, 0.25, 0.2539], ["Co", "2c", 0.25, 0.25, 0.6303], ["Rh", "2a", 0.75, 0.25, 0], ["Sn", "2b", 0.75, 0.25, 0.5], ["Sn", "2c", 0.25, 0.25, 0.8683]], "relaxed_in": "r²SCAN", "before_relaxation": {"source": "a calculated one from the Open Quantum Materials Database", "space_group": "P4/nmm", "origin_choice": 2, "cell": {"a": 4.503, "c": 10.391}, "sites": [["La", "2c", 0.25, 0.25, 0.2505], ["Co", "2c", 0.25, 0.25, 0.6241], ["Rh", "2a", 0.75, 0.25, 0], ["Sn", "2b", 0.75, 0.25, 0.5], ["Sn", "2c", 0.25, 0.25, 0.8631]]}}, "notes_on_the_results": {"notes": ["The formation energy is relative to double hcp La, ferromagnetic fcc Co (lower in r²SCAN than its usual form), fcc Rh and grey Sn.", "In its magnetic order, a distortion strains the crystal by up to 0.5%, which is averaged out in the structure that is given."]}, "run_times": {"relaxation_and_ground_state": ["The learned potential PET-OMat, first guess at the structure, which DFT may not use (10 atoms): 8 s on 4 vCPUs (Intel Xeon).", "r²SCAN single point, 10 runs: from 10 s (10 atoms, 75 k-points, spin-polarised) to 72 s (20 atoms, 72 k-points, spin-polarised, light settings) on 4 vCPUs (AMD EPYC), summing to 5.7 min.", "r²SCAN single point, 11 runs (spin-polarised): from 13 s (20 atoms, 96 k-points, light settings) to 41 s (20 atoms, 216 k-points) on 16 vCPUs (AMD EPYC), summing to 4.2 min.", "r²SCAN relaxation, 5 runs (spin-polarised): from 16 s (10 atoms, 196 k-points, 5 steps) to 51 s (20 atoms, 100 k-points, 6 steps) on 16 vCPUs (AMD EPYC), summing to 2.2 min.", "r²SCAN single point (20 atoms, 98 k-points, spin-polarised, light settings): 43 s on 16 vCPUs (AMD EPYC).", "r²SCAN single point with band energies (20 atoms, 216 k-points, bands at 135 k-points, spin-polarised): 1.8 min on 16 vCPUs (AMD EPYC).", "r²SCAN single point with density of states (20 atoms, 75 k-points, 600-point k-mesh for the density of states, spin-polarised): 60 s on 16 vCPUs (AMD EPYC).", "r²SCAN+SOC single point with density of states (20 atoms, 75 k-points, 600-point k-mesh for the density of states): 3.6 min on 16 vCPUs (AMD EPYC).", "Together these used 4.0 vCPU-hours."]}}